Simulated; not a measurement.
{"formula": "BiAlS3", "space_group": "Ama2", "property": "band gap under pressure", "method": {"name": "r²SCAN+rVV10, from cells of slightly less and more volume with the shape and atoms relaxed, at 0 K", "program": "dft", "known_error": "In our tests of r²SCAN on nine mostly stiff crystals without moments, the gap's dE/d ln V was on average 1.0 eV from the measured one and its dE/dP 7 meV per GPa, though a soft crystal's error per GPa can be many times that."}, "notes": ["Its molecules, chains or layers are only weakly bound to one another, so the modulus, and any slope per GPa, is rough.", "The slopes leave out spin–orbit coupling, which can change them.", "The remaining notes are on the crystal's structure and ground state.", "Without spin–orbit coupling, the gap in r²SCAN+rVV10 of a compound of Pb, Bi or Po can be far wider than the real one, as it is in PbTe and Bi₂Te₃.", "With spin–orbit coupling a gap in r²SCAN+rVV10 is usually too narrow, so it needn't be nearer the real one than the gap without."], "caution": "Some of these results are doubtful; see the notes after them.", "values": {"gap_slope_with_pressure_meV_per_GPa": -72.2, "gap_slope_with_log_volume_eV": 1.66, "least_direct_gap_slope_with_log_volume_eV": 4.58, "hydrostatic_bulk_modulus_GPa": 22.9}, "structure": {"cell": {"a": 3.872, "b": 21.323, "c": 6.219}, "sites": [["Bi", "4b", 0.25, 0.1634, 0], ["Al", "4b", 0.25, 0.3862, 0.0546], ["S", "4b", 0.25, 0.0711, 0.7024], ["S", "4b", 0.25, 0.29, 0.2064], ["S", "4b", 0.25, 0.4066, 0.7055]], "relaxed_in": "r²SCAN+rVV10", "starting_structure": "a calculated one from the Alexandria database"}, "ground_state": {"method": "r²SCAN+rVV10", "program": "dft", "energy_above_hull_meV_per_atom": 50, "band_gap_eV": 2.26, "band_gap_with_spin_orbit_eV": 1.67, "magnetic_order": "none"}, "notes_on_the_results": {"notes": ["With 2% less and more volume (steps of 0.02 in ln V), and the shape and atoms relaxed, the pressure changes by +0.52 and −0.40 GPa, which is a bulk modulus of 22.9 GPa. Each 1% of volume changes a by 0.09%, b by 0.61% and c by 0.30%.", "The r²SCAN+rVV10 gap changes by −31 meV when squeezed and by +35 meV when stretched, so dE/d ln V is 1.66 eV and dE/dP is −72.2 meV per GPa.", "The least direct gap changes by −91 meV when squeezed and by +93 meV when stretched, so its dE/d ln V is 4.58 eV and its dE/dP is −199.6 meV per GPa.", "In this method a strain lowers the structure's energy, so it is mechanically unstable, and these results are for it with its symmetry kept.", "The remaining notes are on the crystal's structure and ground state.", "Learned potentials relaxed some other structures of this formula and put them higher, and DFT didn't calculate them, so one may still be lower."]}, "run_times": {"this_property": ["r²SCAN+rVV10 relaxation in a fixed cell, 8 runs (10 atoms, 144 k-points): from 10 s (1 step) to 33 s (8 steps) on 16 vCPUs (Intel Xeon), summing to 3.0 min.", "r²SCAN+rVV10 single point with band energies, 3 runs (10 atoms, bands at 40 k-points): from 29 s (40 k-points) to 31 s (36 k-points) on 4 vCPUs (Intel Xeon), summing to 90 s.", "Together these used 53 vCPU-minutes."]}}